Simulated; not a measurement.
{"formula": "MgTa2O6", "space_group": "P321", "property": "second-order optical susceptibility", "method": {"name": "r²SCAN perturbation theory to third order, for the electrons at low frequency with the ions held", "program": "The DFT code, with our own scripts for the figures over directions", "known_error": "In our tests on 17 crystals with gaps over 1.5 eV in r²SCAN, a main entry was typically 15% from the one measured with infrared light and at worst 3 times it, in NaNO₂, and small entries were far rougher."}, "notes": ["The response has local fields but no excitons, and keeps r²SCAN's own gap, which is about 4.1 eV on its k-mesh, though a mesh can miss the band edges.", "d is half of χ⁽²⁾, in Voigt's notation with x along a and z along c. Symmetry, and Kleinman's at low frequency, gives the entries that aren't listed, and all change sign in the inverted crystal.", "A powder's d is Kurtz and Perry's root mean square over orientations, which ignores phase matching. The largest d is a size, without its sign.", "Miller's ratio is the powder's d over the cube of the mean linear susceptibility.", "The values leave out spin–orbit coupling.", "The remaining notes are on the crystal's structure and ground state.", "In a wide-gap oxide of Ti, V, Nb, Ta, Mo or W, the gap in r²SCAN is typically 0 to 15% below the measured edge of absorption, by our tests."], "structure": {"cell": {"a": 8.681, "c": 4.549}, "sites": [["Mg", "1a", 0, 0, 0], ["Mg", "2d", "1/3", "2/3", 0.4937], ["Ta", "3e", 0.636, 0, 0], ["Ta", "3f", 0.301, 0, 0.5], ["O", "6g", 0.1017, 0.5414, 0.7379], ["O", "6g", 0.1095, 0.8793, 0.7647], ["O", "6g", 0.2109, 0.779, 0.2584]], "relaxed_in": "r²SCAN", "starting_structure": "a calculated one from the Alexandria database"}, "values": {"powder_d_pm_per_V": 0.28, "largest_d_with_pump_and_harmonic_polarised_alike_pm_per_V": 0.41, "light_polarised_for_that_d": "along a", "d_pm_per_V": {"d11": -0.41}, "refractive_indices_for_light_polarised": {"across c": 2.147, "along c": 2.272}, "miller_ratio_pm_per_V": 0.005}, "measured": ["Measured on MgTa2O6 (P42/mnm): refractive index 2.07 (in the basal plane, direct focusing in a polarizing microscope).", "Measured on MgTa2O6 (P42/mnm): refractive index 2.18 (along c, direct focusing in a polarizing microscope)."], "ground_state": {"method": "r²SCAN", "program": "dft", "energy_above_hull_meV_per_atom": 20, "magnetic_order": "none"}, "notes_on_the_results": {"notes": ["The remaining notes are on the crystal's structure and ground state.", "The crystal lies 20 meV per atom above another structure of this formula, one built by analogy with a form of CdTa₂O₆, in space group Pbcn.", "Another structure of this formula, a measured one (COD 2002433) in space group P4_2/mnm, lies 14 meV per atom below the crystal."]}, "run_times": {"this_property": ["r²SCAN DFPT Raman tensors and χ⁽²⁾ with their ground state (27 atoms, 16 k-points, 45-point k-mesh for the density and further k-points of its own for the field's response): 1.8 min on 16 vCPUs (AMD EPYC)."]}}